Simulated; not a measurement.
{"molecule": "TaCl(OH)", "what": "How chloro(hydroxo)tantalum ionises, takes up an electron and breaks into ions, in the gas", "formula": "HClOTa", "ligands": {"OH": "hydroxo"}, "about": "Each species is calculated as one molecule in vacuum, in its lowest form found. Molecules are chosen to fill series, and some have never been made.", "series": ["The ions of MCl(OH), in the gas", "The ions of Ta(OH)X, in the gas", "The ions of TaClX, in the gas", "The ions of TaClₙ(OH), in the gas", "The ions of TaCl₂₋ₙ(OH)ₙ, in the gas", "Ions by the loss of Cl from MCl(OH), in the gas", "Ions by the loss of X from Ta(OH)X, in the gas", "Ions by the loss of Cl from TaClX, in the gas", "Ions by the loss of Cl from TaClₙ(OH), in the gas", "Ions by the loss of OH from MCl(OH), in the gas", "Ions by the loss of OH from Ta(OH)X, in the gas", "Ions by the loss of X from TaClX, in the gas", "Ions by the loss of OH from TaClₙ(OH), in the gas"], "method": {"program": "PySCF 2.15.1, with density fitting. Our own code converges most of its orbitals, by direct minimisation, moves the atoms, and does some of its sums in a faster order.", "structures": "Relaxed in ωB97X-D3(BJ) and def2-TZVP (def2-SVP on C and H past 12 atoms), with core potentials beyond Kr, and with diffuse s and p functions for an anion. Differences of its forces gave the harmonic vibrations. Hirshfeld's charges and spins rest on spherical, spin-restricted Hartree–Fock atoms in their ground configurations, with fractional fillings.", "search": "A neutral's shapes, conformers and spins were searched with the learned potential OrbMol-v2, and then with DFT. Each ion was relaxed in its likely spins, first in def2-SVP, from the neutral's structure, from forms that the potential proposed and, with up to 8 atoms, from stretched and bent ones. It's the lowest form that any start reached, even if its bonds changed. Other isomers weren't searched for, and may lie lower.", "energies": "Differences of single points on those structures, with all electrons and scalar relativity (X2C), in x2c-TZVPPall with diffuse s, p and d functions (on H, x2c-TZVPall with a diffuse s). Each electronic state is the lowest found in ωB97X-D3(BJ), and the other methods start from it. Open shells are unrestricted, and so is a singlet where that was found to lower it. The main method is ωB97M-V, whose VV10 term is added after convergence, and B2GP-PLYP is a double hybrid. Each species has the spin that is lowest in ωB97M-V, unless all three other functionals put another lower. PBE0, and r²SCAN more so, tend to spread a hole or an extra electron too widely, which makes such ions too stable. An anion counts only if it holds its electron, in ωB97M-V and at its own structure, since the energy of one that doesn't depends on the basis.", "CCSD(T)": "On BHandHLYP's determinant of the same state, in x2c-QZVPPall with diffuse s to f functions (on H, x2c-TZVPPall with diffuse s and p). The empty orbitals are cut to the natural ones with fillings over about 10⁻⁴, and MP2 adds the rest. The valence is correlated, with the outer core of groups 1 to 12 and the filled d shell of groups 13 and 14. It isn't extrapolated to a complete basis.", "shared_terms": "Every method's value includes the same spin–orbit shift, from two-component X2C with Boettger's screening, in a split-valence basis, with 30% exact and 70% non-collinear Slater exchange, whose spin part is scaled where a transition metal's spin would otherwise change. In tests that scaling itself lowered a state by up to 0.14 eV (2% of an ionisation energy), and which states had it isn't recorded. The shift can also miss much of a degenerate level's lowering, which matters most in small radicals of heavy metals. Adiabatic values and thresholds are for 0 K, with the same unscaled zero-point energies. Vertical ones have none. An affinity is positive where the anion lies below the neutral.", "neutrals_whose_search_was_refined_in_PBE0-D3(BJ)_in_dft": ["Ta(OH)", "TaCl", "OH"]}, "checks_against_measurements": ["On 24 measured vertical ionisation energies of transition metals' compounds (d⁰ and d¹⁰ halides and oxides, metallocenes and two carbonyls), ωB97M-V is off by a mean of 0.22 eV (2.3%), which passes the limit of 5% that was set beforehand, as do its trends. It had no case like this one, so this counts as unchecked.", "On 23 measured adiabatic ionisation energies of transition metals' compounds (small oxides, carbonyls, Cp compounds and three monofluorides), ωB97M-V is off by a mean of 0.22 eV (2.9%), which passes the limit of 5% that was set beforehand, as do its trends. It had no case like this one, so this counts as unchecked.", "On 36 measured adiabatic electron affinities of transition metals' compounds (mostly oxides and carbonyls, with only two halides), ωB97M-V is off by a mean of 0.20 eV (9.8%), which passes the limit of 12% that was set beforehand, as do its trends. It had no case like this one, so this counts as unchecked.", "On 14 measured vertical detachment energies (two thirds of them of metal halides' closed-shell anions), ωB97M-V is off by a mean of 0.13 eV (2.7%), but that is too few to judge. It gave no value for 1 more. Its mean signed error is -2.0%, and its largest is 0.22 eV. Its differences between related molecules are 17% off, and 5 of the 5 that are clearly not zero have the right sign. The other methods' mean errors are PBE0-D3(BJ) 11.1% on 14, r²SCAN-D4 15.0% on 14, B2GP-PLYP-D3(BJ) 5.4% on 14, CCSD(T) 1.2% on 14.", "On 16 measured thresholds of dissociative ionisation (of halomethanes, three hydrides and three carbonyls), ωB97M-V is off by a mean of 0.25 eV (2.1%), which passes the limit of 3% that was set beforehand, as do its trends. It had no case like this one, so this counts as unchecked.", "Vertical affinities and the other thresholds have no check of their own."], "check_of_the_search": "120 of these molecules, of up to 25 atoms, were drawn at random and calculated again from other starts, with twice the search. Of 63 main-group ones, 59 kept their ionisation energies and adiabatic affinity within 0.05 eV (about 0.5% of an ionisation energy), and in 1 a value changed by over 0.2 eV or only one search found the ion. Of 57 with a transition metal, 54 kept their ionisation energies and adiabatic affinity within 0.05 eV (about 0.5% of an ionisation energy), and in none a value changed by over 0.2 eV or only one search found the ion.", "check_in_a_second_code": "Psi4 1.11 repeated ωB97M-V's single points for 56 small molecules drawn at random, from its own first guess and with no search for the electronic state. Of 99 adiabatic ionisation energies and affinities, 88 agree within 0.02 eV (about 0.2% of an ionisation energy, or 1% of an affinity), and 9 differ by over 0.1 eV. In 8 of those Psi4's total energies are the higher, as they would be if it stopped in a higher state. The median difference is 0.3 meV. ", "doubts": ["Some of these results are doubtful; see the notes after them."], "ionisation": {"vertical_ionisation_energy": {"eV": {"ωB97M-V": 7.54, "PBE0-D3(BJ)": 7.63, "r²SCAN-D4": 7.58, "B2GP-PLYP-D3(BJ)": 7.47, "CCSD(T)": 7.55}, "agreement": "They agree on its sign, and span 0.16 eV (2% of ωB97M-V's).", "of_which_eV": {"spin–orbit": -0.18}}, "adiabatic_ionisation_energy": {"eV": {"ωB97M-V": 7.2, "PBE0-D3(BJ)": 7.27, "r²SCAN-D4": 7.22, "B2GP-PLYP-D3(BJ)": 7.21, "CCSD(T)": 7.32}, "agreement": "They agree on its sign, and span 0.12 eV (2% of ωB97M-V's).", "of_which_eV": {"zero-point": 0.01, "spin–orbit": -0.12}}, "the_ion's_relaxation_from_the_neutral's_structure_in_ωB97M-V_eV": -0.41, "the_orbital_that_is_emptied_in_ωB97M-V": {"percent_on": {"Ta 5d": 97}, "rms_radius_Å": 1.3, "without_that_electron_it_is_a": "triplet"}}, "attachment": {"vertical_electron_affinity": {"eV": {"ωB97M-V": 1.2, "PBE0-D3(BJ)": 0.9, "r²SCAN-D4": 0.77, "B2GP-PLYP-D3(BJ)": 1.07, "CCSD(T)": 1.14}, "agreement": "They agree on its sign, and span 0.43 eV (36% of ωB97M-V's).", "of_which_eV": {"spin–orbit": 0.03}}, "adiabatic_electron_affinity": {"eV": {"ωB97M-V": 1.23, "PBE0-D3(BJ)": 0.92, "r²SCAN-D4": 0.78, "B2GP-PLYP-D3(BJ)": 1.1, "CCSD(T)": 1.18}, "agreement": "They agree on its sign, and span 0.45 eV (37% of ωB97M-V's).", "of_which_eV": {"zero-point": 0.02, "spin–orbit": 0.03}}, "anion's_vertical_detachment_energy": {"eV": {"ωB97M-V": 1.26, "PBE0-D3(BJ)": 0.96, "r²SCAN-D4": 0.82, "B2GP-PLYP-D3(BJ)": 1.13, "CCSD(T)": 1.2}, "agreement": "They agree on its sign, and span 0.44 eV (35% of ωB97M-V's).", "of_which_eV": {"spin–orbit": 0.03}}, "the_ion's_relaxation_from_the_neutral's_structure_in_ωB97M-V_eV": -0.01, "the_extra_electron's_orbital_in_the_relaxed_anion_in_ωB97M-V": {"percent_on": {"Ta 6s": 67, "Ta 5d": 26, "beyond the free atoms' filled and partly filled shells": 6}, "rms_radius_Å": 2.3, "without_that_electron_it_is_a": "quartet"}}, "breaking": {"a_threshold_is": "The least energy that an electron has to bring, for two parts at rest in their lowest forms. An ion can appear later than that, since no barrier or rate of breaking is calculated, and attachment happens only at the molecule's resonances, which aren't calculated either. A negative threshold means that the step gives out energy. To break a bond into neutrals or an ion pair, an electron usually has to excite the molecule first, which can take several eV more than the energy given. Only the breaks that are listed were calculated, and another, such as one within a ligand or the loss of H2 or HX, may need less.", "breaks": [{"parts": [{"species": "Ta(OH)", "name": "hydroxotantalum", "spins": {"Ta(OH)": "triplet", "Ta(OH)⁺": "quartet", "Ta(OH)⁻": "quartet"}, "in_ωB97M-V_eV": {"adiabatic ionisation energy": 6.95, "adiabatic electron affinity": 0.44}}, {"species": "Cl", "name": "chlorine atom", "spins": {"Cl": "doublet", "Cl⁺": "triplet", "Cl⁻": "singlet"}, "in_ωB97M-V_eV": {"adiabatic ionisation energy": 12.99, "adiabatic electron affinity": 3.59}}], "thresholds": [{"bond dissociation energy at 0 K": "TaCl(OH) → Ta(OH) + Cl", "eV": {"ωB97M-V": 5.02, "PBE0-D3(BJ)": 5.33, "r²SCAN-D4": 5.55, "B2GP-PLYP-D3(BJ)": 5.25, "CCSD(T)": 5.05}, "agreement": "They agree on its sign, and span 0.53 eV (11% of ωB97M-V's).", "of_which_eV": {"zero-point": -0.07, "spin–orbit": -0.13}}, {"dissociative ionisation": "e⁻ + TaCl(OH) → Ta(OH)⁺ + Cl + 2 e⁻", "eV": {"ωB97M-V": 11.97, "PBE0-D3(BJ)": 11.99, "r²SCAN-D4": 12.1, "B2GP-PLYP-D3(BJ)": 12.03, "CCSD(T)": 12.01}, "agreement": "They agree on its sign, and span 0.13 eV (1% of ωB97M-V's).", "of_which_eV": {"zero-point": -0.03, "spin–orbit": -0.06}, "dissociation_energy_of_TaCl(OH)⁺_into_these_in_ωB97M-V_eV": 4.77}, {"dissociative ionisation": "e⁻ + TaCl(OH) → Ta(OH) + Cl⁺ + 2 e⁻", "eV": {"ωB97M-V": 18.01, "PBE0-D3(BJ)": 18.3, "r²SCAN-D4": 18.58, "B2GP-PLYP-D3(BJ)": 18.14, "CCSD(T)": 17.95}, "agreement": "They agree on its sign, and span 0.63 eV (3% of ωB97M-V's).", "of_which_eV": {"zero-point": -0.07, "spin–orbit": -0.1}, "dissociation_energy_of_TaCl(OH)⁺_into_these_in_ωB97M-V_eV": 10.81}, {"dissociative attachment": "e⁻ + TaCl(OH) → Ta(OH)⁻ + Cl", "eV": {"ωB97M-V": 4.58, "PBE0-D3(BJ)": 4.74, "r²SCAN-D4": 4.86, "B2GP-PLYP-D3(BJ)": 4.81, "CCSD(T)": 4.57}, "agreement": "They agree on its sign, and span 0.29 eV (6% of ωB97M-V's).", "of_which_eV": {"zero-point": -0.07, "spin–orbit": -0.1}, "dissociation_energy_of_TaCl(OH)⁻_into_these_in_ωB97M-V_eV": 5.82}, {"dissociative attachment": "e⁻ + TaCl(OH) → Ta(OH) + Cl⁻", "eV": {"ωB97M-V": 1.44, "PBE0-D3(BJ)": 1.81, "r²SCAN-D4": 1.98, "B2GP-PLYP-D3(BJ)": 1.74, "CCSD(T)": 1.53}, "agreement": "They agree on its sign, and span 0.54 eV (38% of ωB97M-V's).", "of_which_eV": {"zero-point": -0.07, "spin–orbit": -0.09}, "dissociation_energy_of_TaCl(OH)⁻_into_these_in_ωB97M-V_eV": 2.67}, {"ion pair": "e⁻ + TaCl(OH) → Ta(OH)⁺ + Cl⁻ + e⁻", "eV": {"ωB97M-V": 8.38, "PBE0-D3(BJ)": 8.47, "r²SCAN-D4": 8.53, "B2GP-PLYP-D3(BJ)": 8.52, "CCSD(T)": 8.48}, "agreement": "They agree on its sign, and span 0.15 eV (2% of ωB97M-V's).", "of_which_eV": {"zero-point": -0.03, "spin–orbit": -0.02}}]}, {"parts": [{"species": "TaCl", "name": "tantalum monochloride", "spins": {"TaCl": "triplet", "TaCl⁺": "quartet", "TaCl⁻": "quartet"}, "in_ωB97M-V_eV": {"adiabatic ionisation energy": 7.61, "adiabatic electron affinity": 1.12}}, {"species": "OH", "name": "hydroxyl radical", "spins": {"OH": "doublet", "OH⁺": "triplet", "OH⁻": "singlet"}, "in_ωB97M-V_eV": {"adiabatic ionisation energy": 12.98, "adiabatic electron affinity": 1.7}}], "thresholds": [{"bond dissociation energy at 0 K": "TaCl(OH) → TaCl + OH", "eV": {"ωB97M-V": 5.42, "PBE0-D3(BJ)": 5.71, "r²SCAN-D4": 5.87, "B2GP-PLYP-D3(BJ)": 5.68, "CCSD(T)": 5.56}, "agreement": "They agree on its sign, and span 0.45 eV (8% of ωB97M-V's).", "of_which_eV": {"zero-point": -0.12, "spin–orbit": -0.38}}, {"dissociative ionisation": "e⁻ + TaCl(OH) → TaCl⁺ + OH + 2 e⁻", "eV": {"ωB97M-V": 13.03, "PBE0-D3(BJ)": 12.98, "r²SCAN-D4": 13.04, "B2GP-PLYP-D3(BJ)": 13.1, "CCSD(T)": 13.11}, "agreement": "They agree on its sign, and span 0.13 eV (1% of ωB97M-V's).", "of_which_eV": {"zero-point": -0.11, "spin–orbit": -0.03}, "dissociation_energy_of_TaCl(OH)⁺_into_these_in_ωB97M-V_eV": 5.83}, {"dissociative ionisation": "e⁻ + TaCl(OH) → TaCl + OH⁺ + 2 e⁻", "eV": {"ωB97M-V": 18.39, "PBE0-D3(BJ)": 18.66, "r²SCAN-D4": 18.87, "B2GP-PLYP-D3(BJ)": 18.61, "CCSD(T)": 18.48}, "agreement": "They agree on its sign, and span 0.48 eV (3% of ωB97M-V's).", "of_which_eV": {"zero-point": -0.16, "spin–orbit": -0.38}, "dissociation_energy_of_TaCl(OH)⁺_into_these_in_ωB97M-V_eV": 11.19}, {"dissociative attachment": "e⁻ + TaCl(OH) → TaCl⁻ + OH", "eV": {"ωB97M-V": 4.29, "PBE0-D3(BJ)": 4.48, "r²SCAN-D4": 4.61, "B2GP-PLYP-D3(BJ)": 4.52, "CCSD(T)": 4.41}, "agreement": "They agree on its sign, and span 0.32 eV (7% of ωB97M-V's).", "of_which_eV": {"zero-point": -0.12, "spin–orbit": -0.35}, "dissociation_energy_of_TaCl(OH)⁻_into_these_in_ωB97M-V_eV": 5.53}, {"dissociative attachment": "e⁻ + TaCl(OH) → TaCl + OH⁻", "eV": {"ωB97M-V": 3.71, "PBE0-D3(BJ)": 4.13, "r²SCAN-D4": 4.26, "B2GP-PLYP-D3(BJ)": 3.94, "CCSD(T)": 3.78}, "agreement": "They agree on its sign, and span 0.55 eV (15% of ωB97M-V's).", "of_which_eV": {"zero-point": -0.11, "spin–orbit": -0.38}, "dissociation_energy_of_TaCl(OH)⁻_into_these_in_ωB97M-V_eV": 4.95}, {"ion pair": "e⁻ + TaCl(OH) → TaCl⁺ + OH⁻ + e⁻", "eV": {"ωB97M-V": 11.32, "PBE0-D3(BJ)": 11.4, "r²SCAN-D4": 11.42, "B2GP-PLYP-D3(BJ)": 11.36, "CCSD(T)": 11.33}, "agreement": "They agree on its sign, and span 0.10 eV (1% of ωB97M-V's).", "of_which_eV": {"zero-point": -0.11, "spin–orbit": -0.03}}]}], "notes": ["In ωB97M-V the lowest dissociative ionisation here is e⁻ + TaCl(OH) → Ta(OH)⁺ + Cl + 2 e⁻, at 11.97 eV. It's the lowest in the other methods too.", "In ωB97M-V the lowest dissociative attachment here is e⁻ + TaCl(OH) → Ta(OH) + Cl⁻, at 1.44 eV. It's the lowest in the other methods too."]}, "structures": [{"species": "TaCl(OH)", "spin": "quartet", "⟨S²⟩_in_ωB97M-V": 3.76, "spins_relaxed": ["doublet", "quartet"], "electronic_energies_of_other_low_spins_over_this_one_eV": {"doublet": {"ωB97M-V": -0.12, "PBE0-D3(BJ)": 0.18, "r²SCAN-D4": 0.09, "B2GP-PLYP-D3(BJ)": 0.04, "note": "This is a mixture of spins (⟨S²⟩ is 1.01 in ωB97M-V), so the pure doublet's gap may differ much."}}, "starts_relaxed": {"by the learned potential": 50, "by DFT": 10}, "in_ωB97X-D3(BJ)": {"parts": [{"part": "Ta", "count": 1, "Hirshfeld_charge_e": 0.37, "Hirshfeld_spin": 2.95}, {"part": "Cl", "count": 1, "distances_Å": {"Ta–Cl": 2.324}, "Hirshfeld_charge_e": -0.23, "Hirshfeld_spin": 0.03}, {"part": "OH", "count": 1, "distances_Å": {"Ta–O": 1.878}, "Hirshfeld_charge_e": -0.15, "Hirshfeld_spin": 0.02}], "angles_degrees": {"Cl–Ta–O": [179]}, "zero_point_energy_eV": 0.374, "harmonic_wavenumbers_cm⁻¹": "34 39 377 414 425 728 4008", "atoms_Å": "Ta 0.000 0.000 0.000; Cl 1.882 -0.865 -1.053; O -1.532 0.655 0.866; H -2.316 0.963 1.312"}}, {"species": "TaCl(OH)⁺", "spin": "triplet", "⟨S²⟩_in_ωB97M-V": 2.0, "spins_relaxed": ["singlet", "triplet", "quintet"], "electronic_energies_of_other_low_spins_over_this_one_eV": {"singlet": {"ωB97M-V": 0.1, "PBE0-D3(BJ)": 0.18, "r²SCAN-D4": 0.15, "B2GP-PLYP-D3(BJ)": 0.15, "note": "This is a mixture of spins (⟨S²⟩ is 0.88 in ωB97M-V), so the pure singlet's gap may differ much. It's probably about twice as large."}}, "starts_relaxed": {"by the learned potential": 54, "by DFT": 11}, "in_ωB97X-D3(BJ)": {"parts": [{"part": "Ta", "count": 1, "Hirshfeld_charge_e": 0.98, "Hirshfeld_spin": 1.93}, {"part": "Cl", "count": 1, "distances_Å": {"Ta–Cl": 2.217}, "Hirshfeld_charge_e": 0.0, "Hirshfeld_spin": 0.05}, {"part": "OH", "count": 1, "distances_Å": {"Ta–O": 1.809}, "Hirshfeld_charge_e": 0.02, "Hirshfeld_spin": 0.02}], "angles_degrees": {"Cl–Ta–O": [126]}, "zero_point_energy_eV": 0.387, "harmonic_wavenumbers_cm⁻¹": "110 459 468 509 842 3850", "atoms_Å": "Ta 0.000 0.000 0.000; Cl 0.823 -1.523 -1.384; O -1.732 0.170 0.494; H -2.679 -0.012 0.543"}}, {"species": "TaCl(OH)⁻", "spin": "triplet", "⟨S²⟩_in_ωB97M-V": 2.03, "spins_relaxed": ["singlet", "triplet", "quintet"], "electronic_energies_of_other_low_spins_over_this_one_eV": {"singlet": {"ωB97M-V": 0.32, "PBE0-D3(BJ)": 0.22, "r²SCAN-D4": -0.09, "B2GP-PLYP-D3(BJ)": 0.2, "note": "This is a mixture of spins (⟨S²⟩ is 1.00 in ωB97M-V), so the pure singlet's gap may differ much. It's probably about twice as large."}}, "starts_relaxed": {"by the learned potential": 54, "by DFT": 12}, "in_ωB97X-D3(BJ)": {"parts": [{"part": "Ta", "count": 1, "Hirshfeld_charge_e": -0.39, "Hirshfeld_spin": 1.99}, {"part": "Cl", "count": 1, "distances_Å": {"Ta–Cl": 2.379}, "Hirshfeld_charge_e": -0.37, "Hirshfeld_spin": 0.01}, {"part": "OH", "count": 1, "distances_Å": {"Ta–O": 1.901}, "Hirshfeld_charge_e": -0.25, "Hirshfeld_spin": 0.0}], "angles_degrees": {"Cl–Ta–O": [180]}, "zero_point_energy_eV": 0.349, "harmonic_wavenumbers_cm⁻¹": "48 57 226 240 321 664 4073", "atoms_Å": "Ta 0.000 0.000 0.000; Cl 1.941 -0.874 -1.062; O -1.553 0.687 0.854; H -2.330 1.012 1.289"}}], "notes_on_the_results": {"doubts": ["The spin–orbit shift, which is only rough for a transition metal's ions, is 0.38 eV for TaCl(OH) → TaCl + OH (and over 0.3 eV for 3 more thresholds).", "The methods disagree on the spin of TaCl(OH): the doublet is lower in ωB97M-V, by up to 0.12 eV. The relaxed TaCl(OH) is taken as the quartet in every method.", "The methods disagree on the spin of TaCl(OH)⁻: the singlet is lower in r²SCAN-D4, by up to 0.09 eV. The relaxed TaCl(OH)⁻ is taken as the triplet in every method.", "In the reference determinant of CCSD(T), Ta(OH) is a mixture of spins (⟨S²⟩ is 2.20, against 2.00 for a pure triplet), which makes CCSD(T) and B2GP-PLYP-D3(BJ) less sure.", "The doublet of Ta(OH)⁺ lies too close to its quartet to be sure of its spin.", "The methods disagree on the spin of TaCl: the quintet is lower in PBE0-D3(BJ) and r²SCAN-D4, by up to 0.22 eV. The relaxed TaCl is taken as the triplet in every method.", "In the reference determinant of B2GP-PLYP-D3(BJ), TaCl is a mixture of spins (⟨S²⟩ is 2.36, against 2.00 for a pure triplet), which makes B2GP-PLYP-D3(BJ) less sure."]}, "run_times": ["search over shapes, conformers and spins, with the learned potential OrbMol-v2 (4 atoms): 26 s on 4 vCPUs (Intel Xeon).", "ωB97X-D3(BJ) relaxations of a neutral species, with its vibrations, and its single points in four functionals and with spin–orbit coupling, and its ions at that structure, its Hartree–Fock orbitals and its dipole in small fields, in PySCF, 5 runs (1 to 4 atoms): 20 to 672 s each on 4 vCPUs (AMD EPYC).", "CCSD(T) in a quadruple-zeta basis, in PySCF, 6 runs (4 atoms): 209 to 422 s each on 8 vCPUs (AMD EPYC, Intel Xeon).", "search over the ions' shapes, conformers and spins, with the learned potential OrbMol-v2, 2 runs (3 to 4 atoms): 20 to 34 s each on 4 vCPUs (AMD EPYC, Intel Xeon).", "ωB97X-D3(BJ) relaxations of a cation, with its vibrations, and its single points in four functionals and with spin–orbit coupling, in PySCF, 5 runs (1 to 4 atoms): 14 to 623 s each on 4 vCPUs (AMD EPYC, Intel Xeon).", "ωB97X-D3(BJ) relaxations of an anion, with its vibrations, and its single points in four functionals and with spin–orbit coupling, in PySCF, 5 runs (1 to 4 atoms): 13 to 709 s each on 4 vCPUs (AMD EPYC, Intel Xeon).", "CCSD(T) in a quadruple-zeta basis, in PySCF, 12 runs (1 to 3 atoms): 6 to 327 s each on 4 vCPUs (AMD EPYC, Intel Xeon)."]}